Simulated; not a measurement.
{"formula": "Ta5Ge3", "space_group": "I4/mcm", "property": "relaxed structure and ground state", "method": {"name": "rVV10", "program": "VASP 6.6.1", "in_general": "The crystal is relaxed with density functional theory in VASP, a plane-wave PAW code, using rVV10, a nonlocal van der Waals functional, with spin. DFT starts from a learned potential's guess (PET-MAD or PET-OMat) where that lies near the starting structure, and from the starting structure too where the guess goes far. A few collinear magnetic orders are tried wherever a moment survives, and the relaxation keeps the starting symmetry unless such an order lowers it. All this is at 0 K, for perfectly ordered crystals, without zero-point energy, spin–orbit coupling or a Hubbard U. VASP gives the energies, forces and stresses, and our own optimiser moves the atoms and the cell, with the stress corrected for the finite cutoff."}, "values": {"volume_Å3_per_atom": 17.09, "density_g_per_cm3": 13.64, "formation_energy_eV_per_atom": -0.274, "band_gap_eV": 0.0, "magnetic_order": "none"}, "structure": {"cell": {"a": 6.703, "c": 12.172}, "sites": [["Ta", "4c", 0, 0, 0], ["Ta", "16l", 0.1599, 0.6599, 0.1547], ["Ge", "4a", 0, 0, 0.25], ["Ge", "8h", 0.3631, 0.8631, 0]], "relaxed_in": "rVV10", "starting_structure": "a calculated one from the Materials Project", "before_relaxation": {"space_group": "I4/mcm", "cell": {"a": 6.635, "c": 12.017}, "sites": [["Ta", "4c", 0, 0, 0], ["Ta", "16l", 0.1608, 0.6608, 0.1538], ["Ge", "4a", 0, 0, 0.25], ["Ge", "8h", 0.3641, 0.8641, 0]]}}, "notes_on_the_results": {"notes": ["Relaxed Ta₅Ge₃: space group I4/mcm, 16 atoms in the primitive cell, 17.09 Å³ per atom, 13.64 g/cm³", "Neighbours: Ta1 has 6 Ge (4 at 2.60 and 2 at 3.04 Å) and 8 Ta at 3.15 Å. Ta2 has 5 Ge (1 at 2.69, 2 at 2.74 and 2 at 2.77 Å) and 10 Ta (6 at 2.88 to 3.16 and 4 at 3.56 Å). Ge1 has 10 Ta (8 at 2.77 and 2 at 3.04 Å). Ge2 has 1 Ge at 2.60 Å and 8 Ta (2 at 2.60, 2 at 2.69 and 4 at 2.74 Å).", "Formation energy: −0.274 eV per atom, from bcc Ta (space group Im-3m) and Ge (space group Fd-3m).", "Magnetism: no moments. No lower state came from starting with parallel spins.", "Band gap (rVV10): none, so it is a metal. The density of states at the Fermi level, averaged over about 0.1 eV, is 0.45 per eV per atom."]}, "run_times": {"this_calculation": ["VASP, rVV10 single point, 4 runs (16 atoms): from 43 s (16 k-points, spin-polarised, light settings) to 2.0 min (5×5×5 k-mesh, spin-polarised, light settings) on 32 vCPUs, summing to 5.8 min.", "The learned potential PET-OMat, finite-difference Hessian to precondition DFT's relaxation, 2 runs (16 atoms): 9 to 13 s each on 4 vCPUs (AMD EPYC).", "VASP, rVV10 relaxation, 2 runs (16 atoms): 6.4 min (200 k-points, 3 steps) and 8.6 min (75 k-points, 4 steps) on 32 vCPUs (AMD EPYC).", "VASP, rVV10 single point with band energies (16 atoms, 200 k-points, bands at 61 k-points): 3.5 min on 32 vCPUs (AMD EPYC).", "Together these used 13 vCPU-hours."]}}